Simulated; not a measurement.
{"material": "Pnma Pt₂Ge₃(100) on Pm-3m PrHg(110)", "family": "joints between two conductors", "design": {"substrate": "PrHg", "film": "Pt2Ge3", "fit": 1}, "method": "One abrupt interface between two stoichiometric slabs in vacuum, at 0 K, with the film strained to the substrate. Indices are on the axes of each space group's standard setting. Each crystal was relaxed beforehand in r²SCAN+rVV10 in VASP. The learned potential PET-MAD ranked its faces and endings, and with D3 chose the arrangement, and but for magnetic metals and some other magnets set the film's thinning and inner displacements and each slab's far face, which DFT holds as they are. r²SCAN+rVV10 in our DFT code (PAW, 480 eV, dipole correction) relaxed up to 6 Å on each side of the interface, and the same atoms of each slab alone, for up to three pairs of endings. The values are those of the pair with the highest work of separation less the cost of its two cuts, which is the potential's less what the bare slabs gain in DFT.", "check_against_measurements": {"summary": "The works were compared with published values for 30 pairs. The 6 pairs of solid elements, whose values rest on estimated surface energies, were 0.27 J/m² off (root mean square), but the 24 of a metal on a carbide, nitride or boride, mostly measured as liquid drops and then raised by 28% (the median by which the solid metals' calculated surface energies exceed their liquids' measured surface tensions), were 1.3 J/m² too high on average, and their differences hardly beat predicting none (1.15 against 1.26 J/m²). The work functions of 41 faces, nearly all of elements, were 0.31 eV off, and 0.11 eV too low on average. Works between other compounds, and the distance, are unchecked. About a fifth of the library was added after this comparison: most of its magnets, ordered alloys and semimetals, every crystal of over 24 atoms, and those with Pr, Nd or a noble gas.", "properties": {"work of separation": {"bar": "missed, with an error in a change of 1.18 J/m², against a bar of 0.45 and 1.44 for predicting no change", "least_change_taken_as_resolved": "1.45 J/m²"}, "contact potential": {"bar": "missed, with an error in a change of 0.41 eV, against a bar of 0.30 and 0.82 for predicting no change", "least_change_taken_as_resolved": "0.45 eV"}}}, "warnings": ["The 4f electrons of Pr are held in the core, as for a trivalent atom, by pslibrary's PAW files with an added f projector that was set by agreement with VASP.", "Nothing tests how far the two crystals would react in time, or whether this interface could be grown. Other faces, endings or oxygen contents can give very different values."], "caution": "Some of these results are doubtful; see the notes after them.", "substrate": {"formula": "PrHg", "space_group": "Pm-3m", "lattice_lengths_A": [3.825, 3.825, 3.825], "face": "(110)", "cells_in_the_ending": 1, "outer_planes_before_relaxing": "PrHg, PrHg at 2.7 Å", "on_the_relaxed_bare_face": "each element's outermost atom lies at a depth of 0.0 Å for Pr and 0.1 Å for Hg", "bare_work_function_eV": 3.39}, "film": {"formula": "Pt2Ge3", "space_group": "Pnma", "lattice_lengths_A": [16.372, 3.434, 6.205], "face": "(100)", "cells_in_the_ending": 1, "outer_planes_before_relaxing": "Pt, Ge at 1.0 Å, Ge at 1.6 Å, Pt at 2.6 Å", "on_the_relaxed_bare_face": "each element's outermost atom lies at a depth of 0.0 Å for Pt and 0.4 Å for Ge", "note": "The lattice lengths are the unstrained crystal's, and the bare levels the strained film's.", "bare_work_function_eV": 4.8}, "fit": "5 cells of Pt₂Ge₃(100) on 5 of PrHg(110), with [02-1] along [1-1-2], in 103.5 Å² and 150 atoms; the film is strained by +1.8% and −4.6% in the plane and +1.7% along its normal", "values": {"work_of_separation_J_per_m2": 2.41, "shortest_distance_across_A": 2.64, "contact_potential_eV": 1.41}, "standard_errors": {}, "definitions": {"work_of_separation_J_per_m2": "The energy to part the interface into two relaxed slabs, with the film still strained.", "shortest_distance_across_A": "The shortest distance between an atom of the substrate and one of the film.", "contact_potential_eV": "The film's work function less the substrate's, on the bare faces that join."}, "search": ["the learned potential PET-MAD, with D3's dispersion, relaxed 32 placings of 2 pairs of endings, and has a work of separation of 2.54 J/m² for this one", "PrHg ends, before relaxing and in one cell of its face, in PrHg, PrHg at 2.7 Å", "Pt₂Ge₃ ends, before relaxing and in one cell of its face, in Pt, Ge at 1.0 Å, Ge at 1.6 Å, Pt at 2.6 Å", "the potential has no spin, and was given La in place of Pr"], "other_endings": ["in the same DFT with Pt₂Ge₃ ending in Ge, Ge at 0.7 Å, Pt₂ at 1.8 Å, Ge at 3.0 Å, which ranks 0.24 J/m² behind: contact potential +1.43 eV and work of separation 2.18 J/m², with a bare work function of 4.82 eV for Pt₂Ge₃ and Ge–Hg nearest across (its joined cell's furthest atom, of Ge, moved 1.78 Å; less sure, for a rearranged joined cell)"], "bonding": "shortest distance across 2.64 Å (Pt–Hg, the film's atom first); contacts within 1.17 times their covalent radii and 0.7 Å of both atoms' shortest: Pt–Hg 5.8 per nm² at 2.64–3.00 Å, Pt–Pr 6.8 per nm² at 2.84–3.50 Å, Ge–Hg 1.0 per nm² at 2.88 Å, Ge–Pr 10.6 per nm² at 2.96–3.53 Å", "structure": {"cell_A": [[-7.65, 5.41, 0.0], [-3.825, -10.819, 0.0], [0.0, 0.0, 43.2]], "symbols": "Pr Hg Pr Hg Pr Hg Pr Hg Pr Hg Pr Hg Pr Hg Pr Hg Pr Hg Pr Hg Pr Hg Pr Hg Pr Hg Pr Hg Pr Hg Pr Hg Pr Hg Pr Hg Pr Hg Pr Hg Pr Hg Pr Hg Pr Hg Pr Hg Pr Hg Ge Ge Pt Pt Ge Ge Pt Ge Ge Pt Ge Ge Pt Pt Ge Ge Pt Ge Ge Pt Ge Ge Pt Pt Ge Ge Pt Ge Ge Pt Ge Ge Pt Pt Ge Ge Pt Ge Ge Pt Ge Ge Pt Pt Ge Ge Pt Ge Ge Pt Ge Ge Pt Pt Ge Ge Pt Ge Ge Pt Ge Ge Pt Pt Ge Ge Pt Ge Ge Pt Ge Ge Pt Pt Ge Ge Pt Ge Ge Pt Ge Ge Pt Pt Ge Ge Pt Ge Ge Pt Ge Ge Pt Pt Ge Ge Pt Ge Ge Pt", "substrate_atoms": 50, "positions_from_the_learned_potential_A": [[-7.65, -5.43, 7.31], [-5.74, -2.72, 7.5], [-7.65, -2.71, 10.22], [-5.73, -5.41, 9.98], [-7.65, -5.41, 12.94], [-5.74, -2.7, 12.94], [-7.58, -2.69, 15.53], [-5.62, -5.39, 15.84], [-7.6, -6.12, 18.65], [-6.18, -2.98, 18.47], [-7.65, -0.02, 7.31], [-5.74, 2.69, 7.5], [-7.65, 2.7, 10.22], [-5.73, 0.0, 9.98], [-7.65, 0.0, 12.94], [-5.74, 2.7, 12.94], [-7.9, 2.78, 15.58], [-5.85, 0.16, 15.85], [-7.52, -0.11, 18.95], [-6.04, 2.66, 17.9], [-3.83, -5.43, 7.31], [-1.92, -2.72, 7.5], [-3.82, -2.71, 10.22], [-9.56, 0.0, 9.98], [-3.83, -5.41, 12.94], [-1.91, -2.7, 12.94], [-4.0, -2.51, 16.05], [-2.0, -5.37, 15.82], [-3.77, -5.12, 18.95], [-1.71, -2.62, 18.39], [-3.83, -0.02, 7.31], [-5.74, -8.13, 7.5], [-3.82, 2.7, 10.22], [-1.9, 0.0, 9.98], [-3.83, 0.0, 12.94], [-5.74, -8.11, 12.94], [-7.61, -8.04, 15.53], [-1.89, 0.09, 15.7], [-3.58, 0.56, 18.52], [-5.06, -8.13, 18.75], [-7.65, 5.39, 7.31], [-9.57, -2.72, 7.5], [-3.82, -8.12, 10.22], [-9.56, -5.41, 9.98], [0.0, 0.0, 12.94], [-9.56, -2.7, 12.94], [-3.78, -8.14, 15.89], [-9.62, -5.47, 15.87], [-11.14, -5.55, 19.5], [-9.18, -3.31, 18.06], [-5.53, -4.87, 35.89], [-8.89, -3.78, 35.28], [-6.59, -3.41, 34.08], [-9.93, -5.71, 33.98], [-7.73, -5.36, 32.92], [-11.01, -4.22, 32.18], [-7.22, -3.55, 31.19], [-9.47, -3.93, 30.22], [-6.03, -5.01, 29.55], [-9.89, -5.7, 28.56], [-7.57, -5.29, 27.6], [-3.52, -9.67, 26.9], [-7.28, -3.54, 25.84], [-9.3, -5.55, 25.63], [-5.41, -4.92, 24.47], [-9.05, -3.79, 23.89], [-6.75, -3.37, 22.97], [-10.74, -3.69, 22.06], [-6.22, -5.18, 21.15], [-8.64, -4.62, 21.0], [-6.3, -1.62, 35.89], [-9.65, -0.54, 35.28], [-7.36, -0.17, 34.08], [-3.05, -7.87, 33.98], [-8.49, -2.11, 32.92], [-4.12, -6.39, 32.18], [-7.98, -0.3, 31.19], [-2.59, -6.09, 30.22], [-6.8, -1.76, 29.55], [-3.01, -7.86, 28.56], [-8.34, -2.05, 27.6], [-4.29, -6.42, 26.9], [-8.04, -0.3, 25.84], [-10.08, -2.3, 25.67], [-6.16, -1.63, 24.64], [-9.68, -0.58, 23.9], [-7.31, -0.43, 22.82], [-3.47, -6.08, 21.93], [-7.89, -2.17, 21.03], [-10.28, -2.18, 20.2], [-4.77, -8.11, 35.89], [-8.12, -7.03, 35.28], [-5.83, -6.66, 34.08], [-5.34, 1.86, 33.98], [-3.14, 2.22, 32.92], [-6.42, 3.35, 32.18], [-6.45, -6.79, 31.19], [-8.71, -7.17, 30.22], [-5.27, -8.25, 29.55], [-5.3, 1.87, 28.56], [-6.81, -8.54, 27.6], [-6.58, 3.31, 26.9], [-6.51, -6.79, 25.84], [-4.77, 1.98, 25.52], [-4.63, -8.16, 24.64], [-8.16, -7.04, 23.88], [-5.79, -6.88, 22.93], [-5.74, 4.04, 21.91], [-6.62, -8.45, 21.11], [-5.26, 2.08, 20.49], [-7.83, 4.87, 35.89], [-3.53, 0.54, 35.28], [-5.06, -9.91, 34.08], [-4.58, -1.38, 33.98], [-2.37, -1.03, 32.92], [-5.65, 0.1, 32.18], [-1.86, 0.78, 31.19], [-4.12, 0.4, 30.22], [-0.68, -0.68, 29.55], [-4.54, -1.37, 28.56], [-2.22, -0.97, 27.6], [-5.82, 0.07, 26.9], [-1.92, 0.78, 25.84], [-3.94, -1.23, 25.62], [-7.72, 4.92, 24.62], [-3.73, 0.47, 23.78], [-1.45, 0.92, 22.84], [-5.06, -0.09, 21.67], [-2.09, -0.86, 21.01], [-4.18, -1.76, 19.95], [-7.06, 1.63, 35.89], [-2.77, -2.7, 35.28], [-8.12, 3.08, 34.08], [-3.81, -4.63, 33.98], [-1.61, -4.28, 32.92], [-4.89, -3.14, 32.18], [-1.1, -2.46, 31.19], [-3.35, -2.84, 30.22], [-7.56, 1.48, 29.55], [-3.77, -4.62, 28.56], [-9.1, 1.2, 27.6], [-5.05, -3.18, 26.9], [-1.16, -2.46, 25.84], [-3.18, -4.48, 25.58], [-7.0, 1.65, 24.33], [-2.84, -2.69, 23.83], [-8.23, 3.51, 22.73], [-4.52, -3.1, 21.95], [-7.57, 1.6, 21.37], [-2.34, -3.86, 21.05]], "relaxed_positions_A": [[-7.65, -5.43, 7.31], [-5.74, -2.72, 7.5], [-7.65, -2.71, 10.22], [-5.73, -5.41, 9.98], [-7.65, -5.41, 12.94], [-5.74, -2.7, 12.94], [-7.59, -2.63, 15.47], [-5.66, -5.33, 15.82], [-7.6, -6.07, 18.48], [-6.16, -2.8, 18.33], [-7.65, -0.02, 7.31], [-5.74, 2.69, 7.5], [-7.65, 2.7, 10.22], [-5.73, 0.0, 9.98], [-7.65, 0.0, 12.94], [-5.74, 2.7, 12.94], [-7.88, 2.81, 15.57], [-5.88, 0.17, 15.88], [-7.73, -0.05, 18.82], [-6.07, 2.68, 17.92], [-3.83, -5.43, 7.31], [-1.92, -2.72, 7.5], [-3.82, -2.71, 10.22], [-9.56, 0.0, 9.98], [-3.83, -5.41, 12.94], [-1.91, -2.7, 12.94], [-3.95, -2.48, 15.94], [-2.01, -5.31, 15.8], [-3.88, -5.07, 18.89], [-1.75, -2.61, 18.32], [-3.83, -0.02, 7.31], [-5.74, -8.13, 7.5], [-3.82, 2.7, 10.22], [-1.9, 0.0, 9.98], [-3.83, 0.0, 12.94], [-5.74, -8.11, 12.94], [-7.65, -8.0, 15.49], [-1.9, 0.14, 15.68], [-3.61, 0.59, 18.42], [-5.08, -8.13, 18.66], [-7.65, 5.39, 7.31], [-9.57, -2.72, 7.5], [-3.82, -8.12, 10.22], [-9.56, -5.41, 9.98], [0.0, 0.0, 12.94], [-9.56, -2.7, 12.94], [-3.8, -8.06, 15.85], [-9.64, -5.43, 15.82], [-11.16, -5.52, 19.38], [-9.17, -3.27, 17.98], [-5.53, -4.9, 35.8], [-8.88, -3.82, 35.18], [-6.59, -3.45, 33.99], [-9.93, -5.74, 33.88], [-7.72, -5.39, 32.82], [-11.0, -4.26, 32.08], [-7.21, -3.58, 31.1], [-9.47, -3.96, 30.13], [-6.02, -5.04, 29.46], [-9.89, -5.73, 28.47], [-7.56, -5.33, 27.51], [-3.51, -9.7, 26.81], [-7.27, -3.58, 25.74], [-9.3, -5.58, 25.55], [-5.4, -4.93, 24.39], [-9.06, -3.81, 23.79], [-6.76, -3.39, 22.88], [-10.75, -3.74, 21.94], [-6.22, -5.2, 21.03], [-8.66, -4.64, 20.87], [-6.29, -1.65, 35.8], [-9.65, -0.57, 35.18], [-7.35, -0.2, 33.99], [-3.04, -7.91, 33.88], [-8.49, -2.15, 32.82], [-4.12, -6.42, 32.08], [-7.97, -0.33, 31.1], [-2.58, -6.12, 30.13], [-6.79, -1.8, 29.46], [-3.0, -7.9, 28.47], [-8.33, -2.08, 27.51], [-4.28, -6.46, 26.81], [-8.04, -0.33, 25.74], [-10.07, -2.33, 25.59], [-6.14, -1.67, 24.56], [-9.66, -0.61, 23.8], [-7.29, -0.48, 22.75], [-3.44, -6.07, 21.82], [-7.87, -2.2, 20.88], [-10.3, -2.19, 20.12], [-4.76, -8.15, 35.8], [-8.12, -7.06, 35.18], [-5.82, -6.69, 33.99], [-5.34, 1.83, 33.88], [-3.13, 2.18, 32.82], [-6.41, 3.31, 32.08], [-6.44, -6.83, 31.1], [-8.7, -7.21, 30.13], [-5.26, -8.29, 29.46], [-5.3, 1.84, 28.47], [-6.8, -8.57, 27.51], [-6.57, 3.28, 26.81], [-6.51, -6.82, 25.74], [-4.75, 1.95, 25.44], [-4.61, -8.2, 24.52], [-8.14, -7.07, 23.77], [-5.78, -6.88, 22.82], [-5.76, 4.04, 21.83], [-6.65, -8.45, 21.05], [-5.24, 2.06, 20.46], [-7.82, 4.84, 35.8], [-3.53, 0.51, 35.18], [-5.06, -9.94, 33.99], [-4.57, -1.42, 33.88], [-2.37, -1.06, 32.82], [-5.65, 0.07, 32.08], [-1.85, 0.75, 31.1], [-4.11, 0.37, 30.13], [-0.67, -0.71, 29.46], [-4.53, -1.41, 28.47], [-2.21, -1.0, 27.51], [-5.81, 0.03, 26.81], [-1.92, 0.75, 25.74], [-3.92, -1.27, 25.54], [-7.71, 4.9, 24.53], [-3.7, 0.43, 23.7], [-1.45, 0.86, 22.71], [-5.07, -0.11, 21.6], [-2.06, -0.94, 20.93], [-4.14, -1.76, 19.91], [-7.06, 1.59, 35.8], [-2.76, -2.74, 35.18], [-8.12, 3.04, 33.99], [-3.81, -4.66, 33.88], [-1.6, -4.31, 32.82], [-4.88, -3.18, 32.08], [-1.09, -2.5, 31.1], [-3.35, -2.88, 30.13], [-7.55, 1.45, 29.46], [-3.77, -4.65, 28.47], [-9.09, 1.16, 27.51], [-5.04, -3.21, 26.81], [-1.15, -2.5, 25.74], [-3.17, -4.51, 25.51], [-7.0, 1.61, 24.28], [-2.84, -2.76, 23.73], [-8.2, 3.47, 22.65], [-4.56, -3.21, 21.81], [-7.52, 1.53, 21.34], [-2.28, -3.84, 21.01]], "largest_force_eV_per_A": 0.067}, "notes_on_the_results": {"warnings": ["The joined cell has rearranged, moving an atom of Pt in Pt₂Ge₃ by 1.5 Å, and another search could end elsewhere.", "Alone, the slab of Pt₂Ge₃ has rearranged, moving an atom of Pt by 1.9 Å. Its bare levels are that slab's, and the work is measured against it."]}, "run_times": ["structure search with the learned potential PET-MAD and D3 (150 atoms): 339 s on 16 vCPUs (AMD EPYC).", "r²SCAN+rVV10 relaxation of a slab in our DFT code, 5 runs (50 to 150 atoms): 107 to 734 s each on 16 vCPUs (AMD EPYC, Intel Xeon).", "r²SCAN+rVV10 single point of a slab in our DFT code, 2 runs (150 atoms): 342 to 500 s each on 60 vCPUs (AMD EPYC).", "r²SCAN+rVV10 single point of a slab in our DFT code, 3 runs (50 to 100 atoms): 163 to 201 s each on 16 vCPUs (AMD EPYC, Intel Xeon)."]}